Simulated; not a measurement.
{"formula": "La3PS6", "space_group": "Cmc2_1", "property": "orbital make-up of the electronic states", "method": {"name": "r²SCAN+rVV10, with Löwdin's projections of the states", "program": "our DFT code", "known_error": "In our tests on 61 crystals, our DFT code and VASP agreed within 0.05 eV on a centre and 1 point on a share nine times in ten, but another choice of orbitals often changes a share by 10 to 60% of itself, and typically moves a centre by 0.1 eV, or by 0.3 for an early metal's d and 0.7 for a metal's p."}, "notes": ["Our DFT code projects the states on free atoms' orbitals, made orthogonal by Löwdin's method, and our own script averages over energy, so counts and shares are approximate.", "A shell's centre is the mean energy of the middle 80% of its filled states, over all its element's atoms, and its marks are the means around their 10% and 90% points. Its count includes its share of the bonds, so a formally empty shell has one too.", "Energies are from the valence-band top, and states are counted down to −12 eV, or −17 for La 5d, P 3p and S 3p. A shell may have gaps between its marks, so its centre is a mean and needn't be a level. Weight in a distant band can pull a mark far out, and the centre too.", "The shares of the highest filled and the lowest empty state are means over any states that are degenerate with them. Those within 0.3 eV can differ, since a flatter band nearby can outweigh that state.", "The rest of the states lies in shells that aren't named, such as most elements' outer s, or in no orbital, as between the atoms. Most metals' empty p shells aren't projected on, so their neighbours' counts and shares take in part of that weight.", "The d shell of La is wide enough to take in part of the neighbours' states, so its weight in the filled states can be too high.", "The f shell of La is empty in the free atom, so its count is mixed in from other states, and its weight in the filled states depends much on the projection.", "r²SCAN puts the empty f levels of La too low, so their share of the lowest empty states can be too high.", "The remaining notes are on the crystal's structure and ground state.", "The gap in r²SCAN+rVV10 is typically 20 to 30% too narrow, by our tests."], "values": {"filled_shells": {"La 5d": {"electrons_per_atom": 1.7, "centre_eV": null, "lower_mark_eV": null, "upper_mark_eV": -1.2}, "La 4f": {"electrons_per_atom": 0.2, "centre_eV": -1.48, "lower_mark_eV": -4.2, "upper_mark_eV": -0.5}, "P 3p": {"electrons_per_atom": 2.8, "centre_eV": null, "lower_mark_eV": null, "upper_mark_eV": -0.9}, "S 3p": {"electrons_per_atom": 4.7, "centre_eV": -2.28, "lower_mark_eV": -5.1, "upper_mark_eV": -0.8}}, "shares_within_0.3_eV_of_the_valence_band_top_percent": {"S 3p": 63, "P 3p": 13, "La 5d": 7, "La 4f": 3, "the rest": 14}, "shares_within_0.3_eV_of_the_conduction_band_bottom_percent": {"La 5d": 40, "P 3p": 19, "S 3p": 16, "La 4f": 10, "the rest": 15}, "shares_of_the_highest_filled_state_percent": {"S 3p": 65, "P 3p": 14, "La 5d": 5, "La 4f": 4, "the rest": 13}, "shares_of_the_lowest_empty_state_percent": {"La 5d": 51, "S 3p": 14, "P 3p": 13, "La 4f": 7, "the rest": 14}}, "structure": {"cell": {"a": 10.975, "b": 13.495, "c": 7.263}, "sites": [["La", "4a", 0, 0.1037, 0], ["La", "8b", 0.1888, 0.3972, 0.0626], ["P", "4a", 0, 0.3225, 0.6488], ["S", "4a", 0, 0.281, 0.2038], ["S", "4a", 0, 0.4664, 0.7911], ["S", "8b", 0.153, 0.2478, 0.7661], ["S", "8b", 0.1618, 0.0193, 0.2818]], "relaxed_in": "r²SCAN+rVV10", "starting_structure": "a calculated one from the Alexandria database"}, "ground_state": {"method": "r²SCAN+rVV10", "program": "our DFT code", "energy_above_hull_meV_per_atom": 111, "magnetic_order": "none"}, "notes_on_the_results": {"notes": ["Part of La 5d lies far down, among the s bands, which pull its lower mark down to −11.8 eV, and can pull its centre too, which comes out at −3.48 eV, so neither is given as a value.", "Part of P 3p lies far down, among the s bands, which pull its lower mark down to −13.0 eV, and can pull its centre too, which comes out at −5.20 eV, so neither is given as a value."]}, "run_times": {"this_property": ["Our DFT code, r²SCAN+rVV10 single point with density of states (20 atoms, 36 k-points, 392-point k-mesh for the density of states): 79 s on 16 vCPUs (AMD EPYC)."]}}